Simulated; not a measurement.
{"series": "CH3OH* + Br* → CH3O* + HBr* on Mo(321)", "what_changes": "the layer that covers the face", "about": "These values are gathered from the members' own records, and the series may have further members that aren't given here. A pair of members is compared in the methods that have both. The methods disagree on it if two put it in opposite orders, each by more than any stated margin, and it's otherwise too close to tell if one is within that margin. Signs are counted likewise. A percentage is null where the mean size is within the margin. Agreement between methods doesn't show that they're right.", "quantities": [{"quantity": "the top above the reactants, in eV", "methods_and_checks": ["Plane-wave PAW DFT. rev-vdW-DF2 made the structures and vibrations, from starts that learned potentials proposed, and r²SCAN+rVV10, optB88-vdW and RPBE are single points on those structures. optB88-vdW is close kin to rev-vdW-DF2, so their agreement shows little. RPBE has no dispersion, so it binds large fragments too weakly, to the slab and to each other. A star marks what is adsorbed. Energies are electronic, with no zero-point energy unless they say so. PET-MAD ran with D3 dispersion. A covered cell keeps its whole layer, and no barrier to getting through that is counted. Against 15 barriers of small molecules on Ru, Rh, Ir and NiAl, derived from measurements (three are those of functionals that match molecular beams, one of them RPBE), the mean absolute error was 0.41 eV (46% of the mean size) in rev-vdW-DF2, 0.50 (55%) in r²SCAN+rVV10, 0.35 (39%) in optB88-vdW and 0.16 (18%) in RPBE. On average rev-vdW-DF2 put the 7 from the gas 0.56 eV (77%) too low, the 5 splittings on the surface 0.29 eV (31%) too low and the 3 recombinations 0.28 eV (22%) too high. In rev-vdW-DF2, 29 differences between them of over 0.2 eV (0.87 on average) were 58% off, and 86% had the right sign. So rev-vdW-DF2 missed our pass mark (0.2 eV and 25%, with differences under 50% off and 85% right in sign). RPBE met it. Trends between faces are barely tested. No measured case had a halogen, a precursor or a large ligand, or was on Mo or a silicide. That check is of clean faces. Among spectators only two values were checked, water's binding among O on Ru and CO's barrier to burning among O on Rh (with 0.44 of a layer, against the measured 0.5), and the mean absolute error was 0.18 eV (20% of the mean size) in rev-vdW-DF2, 0.33 (37%) in r²SCAN+rVV10, 0.18 (21%) in optB88-vdW and 0.27 (30%) in RPBE. These are too few for a pass."], "members": [{"member": "none", "rev-vdW-DF2": 1.18, "r²SCAN+rVV10": 1.27, "optB88-vdW": 1.16, "RPBE": 1.28}, {"member": "Br*, 7 in the cell, or 6.3 a nm²", "rev-vdW-DF2": 0.79, "r²SCAN+rVV10": 0.86, "optB88-vdW": 0.74, "RPBE": 0.81}], "agreement": {"margin": 0.05, "all methods but RPBE": {"on_each_member's_sign": {"agree": 2, "disagree": 0}, "on_each_pair's_order": {"agree": 1, "disagree": 0}}, "all methods": {"on_each_member's_sign": {"agree": 2, "disagree": 0}, "on_each_pair's_order": {"agree": 1, "disagree": 0}}, "r²SCAN+rVV10 against rev-vdW-DF2": {"on_each_member's_sign": {"agree": 2, "disagree": 0}, "on_each_pair's_order": {"agree": 1, "disagree": 0}, "mean_difference": 0.08, "mean_absolute_difference_as_percent_of_the_mean_size": 8.1, "mean_absolute_difference_in_changes_between_members_as_percent_of_their_mean_size": 5.1}, "optB88-vdW against rev-vdW-DF2": {"on_each_member's_sign": {"agree": 2, "disagree": 0}, "on_each_pair's_order": {"agree": 1, "disagree": 0}, "mean_difference": -0.035, "mean_absolute_difference_as_percent_of_the_mean_size": 3.6, "mean_absolute_difference_in_changes_between_members_as_percent_of_their_mean_size": 7.7}, "RPBE against rev-vdW-DF2": {"on_each_member's_sign": {"agree": 2, "disagree": 0}, "on_each_pair's_order": {"agree": 1, "disagree": 0}, "mean_difference": 0.06, "mean_absolute_difference_as_percent_of_the_mean_size": 6.1, "mean_absolute_difference_in_changes_between_members_as_percent_of_their_mean_size": 20.5}}}]}